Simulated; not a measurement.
{"formula": "La", "space_group": "P6_3/mmc", "property": "phonon-limited electrical resistivity", "method": {"name": "An attempt at harmonic phonons and their coupling to the electrons by linear response in r²SCAN, without spin–orbit coupling", "program": "dft", "known_error": "In our tests, several metals that have been made had an imaginary phonon in PBEsol, and of the 48 that didn't, three had one in r²SCAN."}, "values": {"resistivity_300K_microohm_cm": null}, "structure": {"cell": {"a": 3.782, "c": 12.036}, "sites": [["La", "2a", 0, 0, 0], ["La", "2c", "1/3", "2/3", 0.25]], "relaxed_in": "r²SCAN", "starting_structure": "a measured one from the Crystallography Open Database"}, "measured": ["The measured resistivity is 61.5 μΩ cm, at room temperature, on a polycrystal (quoted by Wikipedia).", "A measured resistivity includes scattering by defects, and in a magnet by spins."], "ground_state": {"method": "r²SCAN", "program": "dft", "energy_above_hull_meV_per_atom": 0, "magnetic_order": "none"}, "notes_on_the_results": {"notes": ["No value is given. In r²SCAN it has an imaginary harmonic phonon, of 2.6i meV at q = (0.4, 0.2, 0) in the reciprocal axes of the cell that is given. The crystal may distort, or be held by its atoms' own motion, or the functional may be wrong. A mode this small can also come from too few k-points. In that phonon, La has 100% of the atoms' mean square displacement. That displacement is 61% along c and 39% in the plane of a and b. Of the mean square motion between La and its nearest neighbours (La), 18% is along the bonds and the rest across them. The run stops at the first phonon past about 2.5i meV, so any that it hadn't reached may be more strongly imaginary. There were 3 runs, in which the phonons' mesh, the k-points and the Fermi surface's mesh stood for supercells of the following widths. At 12, 36 and 96 Å, a calculated phonon was imaginary, at 1.3i meV. At 15, 45 and 121 Å, the same happened. The run at 19, 38 and 113 Å gave this result."]}, "run_times": {"this_property": ["r²SCAN single point (4 atoms, 72 k-points): 10 s on 4 vCPUs (Intel Xeon).", "r²SCAN relaxation (4 atoms, 300 k-points, 4 steps): 8 s on 4 vCPUs (AMD EPYC).", "r²SCAN relaxation (4 atoms, 1,800 k-points, 4 steps): 8 s on 16 vCPUs (AMD EPYC).", "r²SCAN DFPT electron–phonon coupling with its ground state, Boltzmann resistivity and Eliashberg equations, stopped early after an imaginary phonon (4 atoms, 432 k-points, 16-point q-mesh): 17 min on 16 vCPUs (AMD EPYC).", "r²SCAN DFPT electron–phonon coupling with its ground state, Boltzmann resistivity and Eliashberg equations, stopped early after an imaginary phonon, 2 runs (4 atoms): 26 min (400 k-points, 50-point q-mesh) and 38 min (864 k-points, 32-point q-mesh) on 60 vCPUs (Intel Xeon).", "Together these used 68 vCPU-hours."]}}